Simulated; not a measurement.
{"material": "amorphous SiO₂/largely crystalline HfO₂ with an oxide layer of 50% V and 50% Zr", "family": "dipole layers between amorphous silica and largely crystalline hafnia", "design": {"dopant": "V", "codopant": "Zr", "share": 50}, "added_cations_1e14_per_cm2": {"V": 3.63, "Zr": 3.63}, "method": "Learned potentials made this structure. NEP89 quenched the two films, and PET-MAD relaxed them, and then, with every mass set to 25 u, melted the middle of the stack at 5000 K, held it at 3200 K for 4.5 ps, cooled it to 1400 K in 9 ps and then to 100 K, and relaxed it. r²SCAN at 500 eV (PAW, Γ point, dipole correction) then relaxed it for up to 12 steps, towards 0.12 eV/Å. Atoms tagged 0 stayed where the potentials put them, and those tagged 2 moved as one body. The undoped stacks' and crystalline oxides' values were calculated beforehand in the DFT code, with the same PAW files. A threshold shift is the vacuum step of a blank, which is the same stack with a layer of HfO₂, less this stack's.", "check_against_measurements": "This method missed its check: for six elements, differences between mean shifts were 0.32 V off, where 0.25 was allowed and predicting no change gives 0.44. That supports a large change's direction, and not its size. The other quantities are unchecked. No measured shift was compared for V. No measured shift was compared for Zr.", "limits": "There is no silicon channel, gate metal or fixed charge, and the layer was put at the interface by hand. The potentials have no explicit long-range electrostatics. PET-MAD's energies favour large dipoles more than r²SCAN's do, so it probably exaggerates differences between layers. The slab's free faces can set its gap. The melt's height is fixed by an assumed volume for each oxide, which the added thickness mostly repeats.", "note": "This is one small glass. Its step scatters from glass to glass by 0.6 to 1.2 V, depending on the layer, so only the mean of many is a prediction. A state's shares are as the DFT code divides it among the atoms, and another division would give other shares.", "zero_of_the_shifts": "The blank only adds HfO₂ to HfO₂, which should shift nothing, yet its vacuum step lies 0.26 ± 0.05 V from that of the stack with no layer, for an unknown cause. So the zero of these shifts is unsure by about that much, and those from the blank were mostly more negative than the measured ones. This layer's mean shift is negative from the blank and positive from the stack with no layer, so the calculation doesn't show which way it moves a threshold.", "threshold_shift_of_all_cells_V": {"mean": -0.211, "standard_error": 0.069, "cells": 127, "mean_from_the_stack_with_no_layer": 0.052}, "r2SCAN": {"vacuum_step_hafnia_less_silica_eV": -0.732, "slab_gap_eV": 1.508, "highest_filled_state_shares": {"Si": 0.0, "O": 0.95, "Hf": 0.04, "V": 0.0, "Zr": 0.0}, "lowest_empty_state_shares": {"Si": 0.0, "O": 0.27, "Hf": 0.03, "V": 0.7, "Zr": 0.0}, "threshold_shift_V": -1.36, "largest_force_left_eV_per_angstrom": 0.61, "dopants": {"V": {"effective_coordination_number": 3.88, "oxygen_bond_angstrom": 1.718, "share_of_its_oxygens_on_Si": 0.0, "share_of_its_oxygens_on_Hf": 0.81}, "Zr": {"effective_coordination_number": 4.33, "oxygen_bond_angstrom": 2.028, "share_of_its_oxygens_on_Si": 0.23, "share_of_its_oxygens_on_Hf": 0.38}}, "Si_O_Si_bridges": 45, "oxygens_on_one_Si": 6, "O_O_bonds": 0}, "structure_from_the_learned_potentials": {"cell_angstrom": [10.5, 10.5, 30.0], "elements": "Si O Si Si Si O O O O Si O O Si O O O O O Si O O Si O O Si Si O Si O Si O O O O Si O O Si O Si O O O Si Si O Si Si Si O Si O O O Si O O O O O O O O Si O O O O O Si O O O Hf Hf Hf Hf Hf Hf O Hf O Hf O O O O O Hf Hf O O O O Hf O O O Hf O O O O O Hf O O O O Hf Hf Hf Hf O O O O O O O O Hf O Hf O O O Hf O O O O Hf O O O O Hf O Hf O O Hf O O V O O Zr V O O V O O O V O O Zr O O Zr O O Zr O O O O", "tags": "11110110001110111110001100100110001001000111100100111100011001000011011112122121111121212221122221111212121121221211221111211221112211222222122211111111111111111111111111", "positions_angstrom": [[9.28, 8.152, 11.926], [9.143, 9.763, 12.072], [6.484, 7.65, 12.067], [2.17, 7.086, 9.666], [8.864, 7.868, 6.546], [0.241, 1.218, 12.063], [1.261, 5.768, 10.006], [5.533, 2.681, 6.884], [7.373, 4.471, 6.244], [2.384, 2.802, 9.099], [1.361, 9.086, 13.551], [9.485, 4.32, 10.506], [5.238, 4.837, 11.915], [10.433, 10.126, 8.774], [4.576, 10.16, 10.657], [8.909, 1.126, 10.04], [9.246, 7.866, 10.332], [3.366, 1.802, 9.918], [7.896, 7.428, 9.568], [9.747, 3.645, 5.595], [7.304, 3.575, 8.688], [9.928, 2.061, 5.975], [5.704, 6.299, 12.45], [0.397, 0.617, 14.993], [4.35, 5.27, 9.003], [6.373, 3.944, 7.394], [2.22, 7.943, 11.079], [0.784, 9.171, 7.762], [3.167, 4.187, 8.884], [2.415, 3.924, 13.155], [1.138, 4.361, 12.22], [6.188, 0.344, 5.865], [8.029, 0.079, 7.71], [1.421, 7.861, 8.448], [0.609, 4.44, 10.697], [2.064, 2.247, 7.636], [4.922, 0.519, 8.217], [6.554, 2.127, 11.823], [10.311, 8.581, 6.625], [8.949, 4.845, 6.376], [3.718, 6.763, 9.083], [9.553, 8.16, 15.754], [7.978, 7.528, 12.661], [8.503, 4.565, 9.232], [4.758, 0.996, 9.737], [1.906, 10.106, 7.079], [2.13, 1.106, 6.502], [9.252, 0.826, 11.605], [5.07, 1.144, 6.717], [5.334, 5.141, 7.735], [4.862, 10.242, 12.228], [5.712, 8.93, 12.782], [6.045, 1.836, 10.28], [7.649, 5.854, 9.657], [7.746, 10.481, 6.104], [3.649, 1.097, 5.919], [9.071, 6.394, 5.871], [5.172, 4.926, 10.323], [6.31, 3.666, 12.251], [9.815, 1.931, 7.604], [0.899, 1.515, 5.504], [7.223, 8.167, 17.976], [9.45, 4.824, 7.933], [9.256, 0.728, 8.543], [8.181, 7.773, 8.031], [7.981, 8.925, 5.665], [3.8, 4.497, 12.515], [8.065, 1.731, 12.248], [8.751, 1.072, 5.387], [1.629, 7.743, 12.613], [6.636, 8.008, 10.462], [1.07, 3.085, 9.934], [5.186, 9.868, 17.166], [6.99, 9.207, 24.184], [4.852, 3.927, 18.365], [8.74, 6.623, 23.085], [5.237, 1.372, 23.082], [2.823, 4.217, 20.718], [5.238, 6.621, 23.086], [8.67, 6.501, 20.983], [6.96, 2.216, 20.232], [3.588, 5.364, 19.296], [6.655, 1.26, 16.84], [1.922, 6.333, 20.896], [1.736, 0.002, 24.553], [8.658, 1.403, 20.979], [10.493, 5.215, 22.605], [1.785, 1.498, 20.983], [10.489, 9.21, 24.184], [1.738, 6.622, 23.089], [10.485, 10.464, 22.6], [9.478, 5.422, 18.515], [10.09, 3.959, 16.217], [3.486, 10.459, 22.598], [10.489, 3.958, 24.186], [6.99, 2.484, 22.794], [1.736, 2.808, 24.61], [0.881, 3.952, 20.271], [4.801, 9.5, 14.991], [1.883, 2.161, 16.703], [5.65, 3.859, 20.417], [8.74, 8.059, 24.612], [1.747, 7.317, 16.208], [5.238, 10.5, 24.555], [7.014, 5.388, 20.447], [10.49, 7.74, 22.794], [4.731, 7.624, 18.324], [8.12, 2.409, 16.17], [8.736, 0.001, 24.559], [3.731, 7.361, 20.039], [8.74, 1.372, 23.084], [3.489, 9.208, 24.183], [10.374, 5.831, 20.197], [1.738, 8.062, 24.613], [4.883, 9.359, 20.055], [2.417, 9.089, 20.065], [6.99, 10.458, 22.599], [3.488, 7.734, 22.797], [5.32, 6.649, 20.981], [6.743, 0.336, 18.868], [0.155, 7.722, 19.365], [3.494, 0.575, 20.394], [10.488, 2.492, 22.791], [5.863, 6.652, 16.82], [7.465, 5.712, 16.109], [6.989, 7.734, 22.795], [8.735, 5.25, 24.556], [2.993, 6.125, 15.342], [9.933, 2.126, 18.362], [2.993, 10.338, 15.708], [5.238, 2.808, 24.608], [3.485, 5.207, 22.603], [10.389, 2.058, 20.247], [5.244, 1.325, 20.983], [6.986, 5.208, 22.6], [3.488, 2.485, 22.795], [5.236, 5.249, 24.558], [3.487, 3.956, 24.186], [8.74, 2.809, 24.612], [1.736, 1.374, 23.081], [3.527, 2.785, 19.493], [5.239, 8.059, 24.609], [6.989, 3.956, 24.184], [1.738, 5.251, 24.565], [0.055, 7.331, 12.464], [0.85, 9.236, 19.205], [2.585, 6.826, 13.48], [0.801, 9.74, 17.52], [1.592, 0.669, 13.397], [8.092, 8.716, 16.438], [5.585, 1.116, 12.616], [5.926, 0.565, 15.135], [3.177, 1.179, 16.923], [4.529, 7.501, 15.423], [4.435, 5.18, 16.672], [8.27, 10.358, 16.651], [5.852, 9.312, 18.623], [6.795, 8.435, 15.416], [3.038, 0.462, 18.43], [0.895, 8.995, 15.702], [10.496, 10.441, 19.9], [2.583, 2.325, 13.217], [10.183, 2.07, 16.397], [3.636, 10.129, 13.259], [4.632, 2.188, 16.988], [8.383, 4.4, 17.229], [8.288, 3.817, 20.323], [2.25, 4.434, 14.66], [6.416, 5.44, 18.474], [6.718, 2.874, 18.238]]}, "structure_after_r2SCAN": {"cell_angstrom": [10.5, 10.5, 30.0], "elements": "Si O Si Si Si O O O O Si O O Si O O O O O Si O O Si O O Si Si O Si O Si O O O O Si O O Si O Si O O O Si Si O Si Si Si O Si O O O Si O O O O O O O O Si O O O O O Si O O O Hf Hf Hf Hf Hf Hf O Hf O Hf O O O O O Hf Hf O O O O Hf O O O Hf O O O O O Hf O O O O Hf Hf Hf Hf O O O O O O O O Hf O Hf O O O Hf O O O O Hf O O O O Hf O Hf O O Hf O O V O O Zr V O O V O O O V O O Zr O O Zr O O Zr O O O O", "tags": "11110110001110111110001100100110001001000111100100111100011001000011011112122121111121212221122221111212121121221211221111211221112211222222122211111111111111111111111111", "positions_angstrom": [[9.176, 8.267, 11.94], [9.088, 9.876, 12.075], [6.388, 7.562, 12.026], [2.166, 7.117, 9.682], [8.864, 7.868, 6.546], [0.162, 1.387, 12.084], [1.273, 5.796, 10.047], [5.533, 2.681, 6.884], [7.373, 4.471, 6.244], [2.384, 2.802, 9.099], [1.189, 9.332, 13.522], [9.482, 4.314, 10.498], [5.14, 4.753, 11.919], [10.433, 10.126, 8.774], [4.45, 10.11, 10.628], [8.89, 1.167, 10.026], [9.158, 7.951, 10.353], [3.334, 1.786, 9.918], [7.859, 7.427, 9.56], [9.747, 3.645, 5.595], [7.304, 3.575, 8.688], [9.928, 2.061, 5.975], [5.812, 6.124, 12.441], [-0.009, 0.86, 14.977], [4.35, 5.27, 9.003], [6.373, 3.944, 7.394], [2.123, 8.068, 11.039], [0.784, 9.171, 7.762], [3.167, 4.187, 8.884], [2.312, 4.108, 13.219], [1.016, 4.421, 12.265], [6.188, 0.344, 5.865], [8.029, 0.079, 7.71], [1.421, 7.861, 8.448], [0.598, 4.464, 10.71], [2.064, 2.247, 7.636], [4.922, 0.519, 8.217], [6.448, 1.993, 11.893], [10.311, 8.581, 6.625], [8.949, 4.845, 6.376], [3.718, 6.763, 9.083], [9.103, 8.66, 15.767], [7.864, 7.655, 12.663], [8.507, 4.556, 9.228], [4.7, 0.947, 9.743], [1.906, 10.106, 7.079], [2.13, 1.106, 6.502], [9.2, 0.932, 11.605], [5.07, 1.144, 6.717], [5.334, 5.141, 7.735], [4.761, 10.067, 12.194], [5.399, 8.671, 12.65], [5.973, 1.762, 10.336], [7.671, 5.849, 9.659], [7.746, 10.481, 6.104], [3.649, 1.097, 5.919], [9.071, 6.394, 5.871], [5.165, 4.858, 10.321], [5.983, 3.452, 12.379], [9.815, 1.931, 7.604], [0.899, 1.515, 5.504], [6.736, 8.669, 17.805], [9.45, 4.824, 7.933], [9.256, 0.728, 8.543], [8.181, 7.773, 8.031], [7.981, 8.925, 5.665], [3.636, 4.647, 12.442], [8.007, 1.829, 12.242], [8.751, 1.072, 5.387], [1.527, 7.985, 12.586], [6.552, 7.933, 10.42], [1.092, 3.116, 9.96], [4.653, 10.408, 17.273], [6.356, 9.675, 24.295], [4.248, 4.334, 18.479], [8.106, 7.091, 23.196], [4.604, 1.839, 23.194], [2.266, 4.706, 20.833], [4.604, 7.089, 23.197], [8.062, 6.927, 21.063], [6.326, 2.695, 20.483], [3.007, 5.833, 19.359], [6.1, 1.718, 17.026], [1.327, 6.76, 20.985], [1.103, 0.47, 24.664], [8.079, 1.879, 21.078], [9.859, 5.682, 22.717], [1.148, 1.867, 21.084], [9.855, 9.678, 24.296], [1.104, 7.089, 23.2], [9.852, 10.932, 22.712], [9.159, 5.725, 18.576], [9.658, 4.164, 15.988], [2.853, 10.927, 22.71], [9.855, 4.426, 24.298], [6.356, 2.952, 22.906], [1.102, 3.276, 24.721], [0.32, 4.348, 20.468], [4.469, 10.005, 15.093], [1.269, 2.454, 16.696], [4.972, 4.362, 20.602], [8.106, 8.527, 24.723], [1.338, 7.602, 16.064], [4.604, 10.968, 24.666], [6.396, 5.834, 20.563], [9.856, 8.208, 22.906], [4.352, 8.024, 18.458], [7.501, 3.027, 16.529], [8.103, 0.468, 24.67], [3.166, 7.813, 20.086], [8.106, 1.84, 23.195], [2.855, 9.676, 24.294], [9.802, 6.224, 20.352], [1.105, 8.529, 24.724], [4.265, 9.834, 20.07], [1.8, 9.507, 20.154], [6.357, 10.926, 22.71], [2.854, 8.202, 22.908], [4.692, 7.132, 21.087], [6.352, 0.594, 18.993], [-0.478, 8.116, 19.5], [2.871, 1.04, 20.463], [9.854, 2.96, 22.903], [5.477, 7.007, 16.993], [7.143, 6.337, 16.163], [6.356, 8.202, 22.907], [8.102, 5.718, 24.667], [2.756, 6.52, 15.321], [9.532, 2.569, 18.384], [2.534, 10.753, 15.654], [4.605, 3.276, 24.72], [2.851, 5.675, 22.714], [9.82, 2.454, 20.31], [4.602, 1.758, 21.1], [6.352, 5.676, 22.712], [2.854, 2.953, 22.906], [4.603, 5.717, 24.67], [2.853, 4.424, 24.297], [8.106, 3.277, 24.723], [1.102, 1.841, 23.192], [2.881, 3.236, 19.606], [4.605, 8.527, 24.72], [6.355, 4.424, 24.295], [1.105, 5.719, 24.677], [-0.025, 7.484, 12.49], [0.25, 9.602, 19.292], [2.558, 7.138, 13.437], [0.42, 9.932, 17.582], [1.409, 0.901, 13.525], [7.647, 9.315, 16.365], [5.742, 0.748, 12.615], [5.395, 1.192, 15.257], [2.626, 1.58, 16.948], [4.259, 7.974, 15.6], [4.02, 5.581, 16.761], [7.879, 10.985, 16.662], [5.321, 9.747, 18.703], [6.49, 9.23, 15.197], [2.482, 0.909, 18.482], [0.496, 9.325, 15.709], [9.868, 10.861, 19.861], [2.479, 2.517, 13.437], [9.589, 2.295, 16.425], [3.546, 10.27, 13.231], [3.976, 2.679, 17.016], [8.176, 4.952, 17.076], [7.637, 4.285, 20.431], [2.148, 4.772, 14.66], [5.952, 5.735, 18.543], [5.852, 3.043, 18.561]]}, "run_times": ["melt and quench of 2 cells with the learned potential PET-MAD, 64 runs (170 atoms): 2,926 to 6,431 s each on 4 vCPUs (AMD EPYC, Intel Xeon).", "r²SCAN relaxation, 128 runs (170 atoms): 110 to 1,240 s each on 16 vCPUs (AMD EPYC, Intel Xeon).", "HSE06 single point, 3 runs (170 atoms): 637 to 2,384 s each on 16 vCPUs (AMD EPYC, Intel Xeon)."]}